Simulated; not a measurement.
{"property": "XPS core-level shifts at a defect", "host": "monoclinic ZrO₂", "formula": "ZrO2", "space_group": "P2_1/c", "defect": "Nb on a site of Zr next to Sc on a site of Zr", "symbol": "Nb_Zr–Sc_Zr(0)", "charge": 0, "series": ["Core-level shifts of Sc in monoclinic ZrO₂", "Core-level shifts of Nb in monoclinic ZrO₂", "Core-level shifts of the host's atoms around a guest on a site of Zr next to Sc on a site of Zr in monoclinic ZrO₂"], "method": "Every value is calculated by DFT, and not measured, in the plane-wave PAW program VASP 6.6.1. The cell has 144 sites, on a lattice from r²SCAN in our DFT code, with one mean-value k-point, a cutoff of 410 eV and the PAW files Nb_sv, O, Sc_sv and Zr_sv. The start is the lowest state of this charge in an earlier search of many sites, shapes and spins, in r²SCAN and HSE06. Its relaxation is in the meta-GGA r²SCAN, as a closed shell. That state's bonds, charges and core levels are used to choose at most three atoms, within 5.5 Å of the defect. On that structure, r²SCAN, the screened hybrid HSE06 and the GGA PBEsol give each one's binding energy as the difference of two total energies (ΔSCF), without and with a whole core hole. Its electron leaves the cell, the valence electrons relax, and the atoms and the other core electrons are held. The hole has no spin, and there is no spin–orbit coupling. Such an energy holds a constant of the PAW file, so only its shift is given, from a reference in the same supercell. Our own code aligns each cell with the perfect one by its far atoms' core levels, and takes out the potential of a charged defect's images, as Kumagai and Oba's point charges (Phys. Rev. B 89, 195205) in the crystal's calculated static permittivity. Bader charges are from critic2, with the smooth valence density summed in the whole density's basins, so they can differ from all-electron ones. The warm-ups start from neutral atoms' density, which in a charged cell draws a harmless warning from VASP's mixer (BRMIX).", "definitions": "A positive shift is to a higher binding energy. It's that between two peaks of one sample, with one Fermi level, in the limit of few defects. A defect that moves the Fermi level also moves all the peaks together, which isn't counted. A charged defect's own potential is counted, with no screening by free carriers or by a nearby defect of the other sign. The initial-state part is from the Kohn–Sham core level in the ground state, and the screening part is the rest, which is negative where the electrons screen the hole better than at the reference. The final state is the one that an SCF with a closed shell reached, and there are no satellites, widths or intensities. Few atoms lie beside a dilute defect, so a shift doesn't show that its peak could be seen. A small v is a vacancy.", "lab_check": "This method missed its lab check, whose mark was a mean miss of 25%. On 36 shifts of a host's atom with one or two known bonds changed, r²SCAN's mean miss was 0.63 eV, or 56% of the measured shifts' mean size (59% in HSE06 and 52% in PBEsol). Of the 34 that were measured at 0.3 eV or more, it gave 33 the right sign and 1 almost no shift, but it gave the smaller shift of Si–H in silicon the wrong sign. All are lines of O, C, Si, Ge or As, so no metal's line was checked, and none was measured at a lone defect in a bulk crystal. They are of the same bond at a surface, at an interface or in a film, where its strain, screening and charge differ. Our shift was too large in 13 of the 14 where our defect was charged (mostly O–H), and too small in 15 of the 22 where it was neutral. On 6 shifts between two forms of a guest, mostly in heavily doped or implanted samples, r²SCAN's mean miss was 2.55 eV (89%), with every sign right. Most of that miss is from two shifts in SiO₂ between forms of opposite charge, which it made about 2.5 times too large.", "known_error": "In our tests in r²SCAN, a cell about twice as large moved 35 shifts at 16 charged defects by a mean 0.02 eV (1.5% of their mean size) and at most 0.08, and 12 shifts at 6 neutral ones by a mean 0.04 eV (6%) and at most 0.15, at a deep defect in silicon. A cutoff of 600 eV with harder PAW files for the light elements moved 20 shifts by a mean 0.01 eV (0.7%). Like atoms' core levels in the perfect cells differ by up to 0.04 eV, and mostly by under 0.01, so a shift of under 0.1 eV means little. Searching 61 defects again, with three times the random moves, found a lower state at 7 of their 183 stable charges (4%).", "lines": [{"line": "Sc 2p", "atom": "Sc1", "which": "the defect's own Sc", "neighbours_in_r²SCAN": "7 O at 2.06 to 2.28 Å", "Bader_charge_in_r²SCAN_e": 2.12, "against": "the line of Sc_Zr(-1) in the same crystal", "shift_eV": {"r²SCAN": 0.29, "HSE06": 0.31, "PBEsol": 0.28}, "agreement_between_methods": "The three methods agree on the sign. They span 0.03 eV, or 10% of their mean size.", "parts_in_r²SCAN_eV": {"initial_state": 0.31, "screening": -0.02}, "alignment_and_images_included_in_r²SCAN_eV": 0.16, "reference_sites_in_r²SCAN": [{"neighbours": "7 O at 2.07 to 2.33 Å", "Bader_charge_e": 2.11}]}, {"line": "Nb 3d", "atom": "Nb2", "which": "the defect's own Nb", "neighbours_in_r²SCAN": "7 O at 1.88 to 2.31 Å", "Bader_charge_in_r²SCAN_e": 2.81, "against": "the line of Nb_Zr(+1) in the same crystal", "shift_eV": {"r²SCAN": -0.24, "HSE06": -0.26, "PBEsol": -0.23}, "agreement_between_methods": "The three methods agree on the sign. They span 0.03 eV, or 12% of their mean size.", "parts_in_r²SCAN_eV": {"initial_state": -0.27, "screening": 0.03}, "alignment_and_images_included_in_r²SCAN_eV": -0.23, "reference_sites_in_r²SCAN": [{"neighbours": "7 O at 1.92 to 2.26 Å", "Bader_charge_e": 2.83}]}, {"line": "O 1s", "atom": "O3", "which": "the O whose bonds the defect changes most, or one of several such, which is on or near a site of its own, 1.9 Å from the nearest part of the defect", "neighbours_in_r²SCAN": "1 Nb at 1.88 Å, 1 Sc at 2.17 Å and 1 Zr at 2.22 Å", "Bader_charge_in_r²SCAN_e": -1.19, "against": "the line of O on the same kind of site in the perfect crystal", "shift_eV": {"r²SCAN": 0.39, "HSE06": 0.42, "PBEsol": 0.35}, "shift_from_the_mean_line_of_all_its_sites_eV": {"r²SCAN": 0.16, "HSE06": 0.17, "PBEsol": 0.13}, "agreement_between_methods": "The three methods agree on the sign. They span 0.07 eV, or 18% of their mean size.", "parts_in_r²SCAN_eV": {"initial_state": 0.6, "screening": -0.21}, "alignment_and_images_included_in_r²SCAN_eV": -0.07, "reference_sites_in_r²SCAN": [{"share": 0.5, "neighbours": "4 Zr at 2.15 to 2.27 Å", "Bader_charge_e": -1.36, "shift_from_the_mean_eV": 0.22}, {"is_this_atom's": true, "share": 0.5, "neighbours": "3 Zr at 2.05 to 2.16 Å", "Bader_charge_e": -1.3, "shift_from_the_mean_eV": -0.22}]}], "structure_in_r²SCAN": {"shape": "One Sc lies on a 7-fold site of Zr, with 7 O at 2.06 to 2.28 Å. One Nb lies on a 7-fold site of Zr, with 7 O at 1.88 to 2.31 Å. Those two atoms are 3.89 Å apart.", "largest_force_eV_per_Å": 0.03, "triplet_above_the_closed_shell_at_this_structure_and_k_point_eV": 3.81, "nearest_and_most_shifted_atoms": {"columns": "atom, x, y and z (Å from the defect's middle), Bader charge (e), and initial-state shift (eV; Nb 3d, O 1s, Sc 2p and Zr 3d) from its own site in the perfect crystal, or for one of the defect's own atoms from its reference", "rows": ["Sc1 -1.448 1.285 0.203 +2.12 +0.31", "Nb2 1.449 -1.285 -0.203 +2.81 -0.27", "O3 0.334 0.072 0.467 -1.19 +0.60", "O4 -0.135 -2.418 -0.498 -1.24 +0.42", "O5 2.106 -2.731 1.108 -1.31 +0.31", "O6 -0.223 2.765 -0.548 -1.29 -0.28", "O7 2.987 -0.253 -1.143 -1.31 +0.32", "O8 0.754 -0.688 -2.074 -1.26 +0.31", "O9 -0.637 1.948 2.084 -1.29 -0.15", "O10 -2.092 -0.220 -1.216 -1.35 -0.22", "O11 -3.016 2.408 1.204 -1.36 -0.23", "O12 2.607 -0.282 1.404 -1.33 +0.15", "O13 -2.540 -0.293 1.432 -1.35 -0.15", "O14 -2.599 2.354 -1.454 -1.35 -0.22", "O15 2.562 -2.874 -1.451 -1.34 +0.01", "Zr16 -1.004 -1.749 -2.430 +2.66 +0.08"]}, "references": {"Nb_Zr(+1)": "One Nb lies on a 7-fold site of Zr, with 7 O at 1.92 to 2.26 Å.", "Sc_Zr(-1)": "One Sc lies on a 7-fold site of Zr, with 7 O at 2.07 to 2.33 Å."}, "primitive_cell_Å": ["5.1534 0.0000 -0.0098", "0.0000 5.2249 0.0000", "-0.8617 0.0000 5.2606"], "supercell_matrix": [[-1, -2, -1], [1, -2, 1], [-2, 1, 1]], "nearest_image_Å": 12.5}, "run_times": ["r²SCAN relaxation in VASP, with core levels and a triplet's single point, 3 runs (144 atoms): 731 to 1,502 s each on 16 vCPUs (AMD EPYC, Intel Xeon).", "r²SCAN relaxation of the perfect cell in VASP, with core levels and Bader charges (144 atoms): 405 s on 16 vCPUs (AMD EPYC).", "r²SCAN single point in VASP, and its Bader charges in critic2, 4 runs (144 atoms): 184 to 312 s each on 16 vCPUs (AMD EPYC, Intel Xeon).", "r²SCAN single points without a core hole and with each, in VASP, from a semilocal warm-up, 4 runs (144 atoms): 495 to 2,068 s each on 16 vCPUs (AMD EPYC, Intel Xeon).", "HSE06 single point without a core hole, in VASP, from a semilocal warm-up, 4 runs (144 atoms): 890 to 1,444 s each on 16 vCPUs (AMD EPYC, Intel Xeon).", "HSE06 single point with a core hole, in VASP, from a semilocal warm-up, 7 runs (144 atoms): 824 to 1,555 s each on 16 vCPUs (AMD EPYC, Intel Xeon).", "PBEsol single points without a core hole and with each, in VASP, from a semilocal warm-up, 4 runs (144 atoms): 247 to 649 s each on 16 vCPUs (AMD EPYC, Intel Xeon).", "PBEsol single point without a core hole, in VASP, from a semilocal warm-up (144 atoms): 140 s on 16 vCPUs (AMD EPYC)."]}